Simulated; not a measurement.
{"series": "Loss of an alkene from OEt in M(OEt)5, in the gas", "what_changes": "the central atom, M", "about": "These values are gathered from the members' own records, and the series may have further members that aren't given here. A pair of members is compared in the methods that have both. The methods disagree on it if two put it in opposite orders, each by more than any stated margin, and it's otherwise too close to tell if one is within that margin. Signs are counted likewise. A percentage is null where the mean size is within the margin. Agreement between methods doesn't show that they're right.", "quantities": [{"quantity": "the reaction's enthalpy at 298 K, in kJ/mol", "methods_and_checks": ["Single points, in Gaussian bases, on PBE0-D3(BJ) structures, with shared vibrational and spin–orbit terms. CCSD(T) is in a triple-zeta basis, with MP2's correction to quadruple zeta. A member may never have been made. The check that follows covers only the members that are marked as within it. On 16 measured enthalpies of reductive elimination (of H2, CH4, SiH4 or a halogen, mostly from groups 13 and 14), ωB97M-V is off by a mean of 11 kJ/mol (3.7%), and passes the marks that were set beforehand."], "members": [{"member": "Nb(OEt)5", "ωB97M-V": 61.7, "PBE0-D3(BJ)": 73.0, "r²SCAN-D4": 66.3, "ωB97M(2)": 64.2, "CCSD(T)": 59.5}, {"member": "Ta(OEt)5", "ωB97M-V": 63.9, "PBE0-D3(BJ)": 75.8, "r²SCAN-D4": 69.1, "ωB97M(2)": 67.0, "CCSD(T)": 61.4}, {"member": "Mo(OEt)5", "ωB97M-V": 59.9, "PBE0-D3(BJ)": 73.3, "r²SCAN-D4": 67.4, "ωB97M(2)": 64.6}, {"member": "W(OEt)5", "note": "The DFT code warned of the saddle in r²SCAN-D4 (changed spin), so that method's value is less sure.", "ωB97M-V": 60.4, "PBE0-D3(BJ)": 72.9, "r²SCAN-D4": 67.1, "ωB97M(2)": 64.5}], "agreement": {"margin": 4.0, "all methods": {"on_each_member's_sign": {"agree": 4, "disagree": 0}, "on_each_pair's_order": {"agree": 0, "disagree": 0, "too_close_to_tell": 6}}, "PBE0-D3(BJ) against ωB97M-V": {"on_each_member's_sign": {"agree": 4, "disagree": 0}, "on_each_pair's_order": {"agree": 0, "disagree": 0, "too_close_to_tell": 6}, "mean_difference": 12.3, "mean_absolute_difference_as_percent_of_the_mean_size": 20.0, "mean_absolute_difference_in_changes_between_members_as_percent_of_their_mean_size": null}, "r²SCAN-D4 against ωB97M-V": {"on_each_member's_sign": {"agree": 4, "disagree": 0}, "on_each_pair's_order": {"agree": 0, "disagree": 0, "too_close_to_tell": 6}, "mean_difference": 6.0, "mean_absolute_difference_as_percent_of_the_mean_size": 9.8, "mean_absolute_difference_in_changes_between_members_as_percent_of_their_mean_size": null}, "ωB97M(2) against ωB97M-V": {"on_each_member's_sign": {"agree": 4, "disagree": 0}, "on_each_pair's_order": {"agree": 0, "disagree": 0, "too_close_to_tell": 6}, "mean_difference": 3.6, "mean_absolute_difference_as_percent_of_the_mean_size": 5.9, "mean_absolute_difference_in_changes_between_members_as_percent_of_their_mean_size": null}, "CCSD(T) against ωB97M-V": {"on_each_member's_sign": {"agree": 2, "disagree": 0}, "on_each_pair's_order": {"agree": 0, "disagree": 0, "too_close_to_tell": 1}, "mean_difference": -2.35, "mean_absolute_difference_as_percent_of_the_mean_size": 3.7, "mean_absolute_difference_in_changes_between_members_as_percent_of_their_mean_size": null}}}, {"quantity": "the saddle point's enthalpy over the separate reactants at 298 K, in kJ/mol", "methods_and_checks": ["Single points, in Gaussian bases, on PBE0-D3(BJ) structures, with shared vibrational and spin–orbit terms. CCSD(T) is in a triple-zeta basis, with MP2's correction to quadruple zeta. A member may never have been made. The check that follows covers only the members that are marked as within it. A check on 9 measured activation energies (of β-hydride elimination from alkyls of B, Al and Ga, and of the decay of SiH4, Si2H6 and GeH4) missed its marks, as only 5 gave a saddle in PBE0. With ωB97M-V added for such saddles, 9 of the same cases give one, and ωB97M-V is off by a mean of 10 kJ/mol (6.3%), and most on Si2H6, whose saddle lies under its products. Its changes between like molecules are 83% off, and too few are clear for a verdict."], "members": [{"member": "Nb(OEt)5", "ωB97M-V": 258.0, "PBE0-D3(BJ)": 257.6, "r²SCAN-D4": 243.3, "ωB97M(2)": 254.9, "CCSD(T)": 259.1}, {"member": "Ta(OEt)5", "ωB97M-V": 257.4, "PBE0-D3(BJ)": 254.2, "r²SCAN-D4": 240.2, "ωB97M(2)": 255.2, "CCSD(T)": 259.7}, {"member": "Mo(OEt)5", "ωB97M-V": 230.1, "PBE0-D3(BJ)": 233.6, "r²SCAN-D4": 223.7, "ωB97M(2)": 228.8}, {"member": "W(OEt)5", "note": "PBE0-D3(BJ) gave no saddle here that could be followed down to both sides, so for this barrier the structures and vibrations of the saddle and the reactants are ωB97M-V's. The DFT code warned of the saddle in r²SCAN-D4 (changed spin), so that method's value is less sure.", "ωB97M-V": 234.1, "PBE0-D3(BJ)": 236.2, "r²SCAN-D4": 206.1, "ωB97M(2)": 232.2}], "agreement": {"margin": 4.0, "all methods": {"on_each_member's_sign": {"agree": 4, "disagree": 0}, "on_each_pair's_order": {"agree": 4, "disagree": 0, "too_close_to_tell": 2}}, "PBE0-D3(BJ) against ωB97M-V": {"on_each_member's_sign": {"agree": 4, "disagree": 0}, "on_each_pair's_order": {"agree": 4, "disagree": 0, "too_close_to_tell": 2}, "mean_difference": 0.5, "mean_absolute_difference_as_percent_of_the_mean_size": 0.9, "mean_absolute_difference_in_changes_between_members_as_percent_of_their_mean_size": 21.1}, "r²SCAN-D4 against ωB97M-V": {"on_each_member's_sign": {"agree": 4, "disagree": 0}, "on_each_pair's_order": {"agree": 4, "disagree": 0, "too_close_to_tell": 2}, "mean_difference": -16.6, "mean_absolute_difference_as_percent_of_the_mean_size": 6.8, "mean_absolute_difference_in_changes_between_members_as_percent_of_their_mean_size": 62.9}, "ωB97M(2) against ωB97M-V": {"on_each_member's_sign": {"agree": 4, "disagree": 0}, "on_each_pair's_order": {"agree": 4, "disagree": 0, "too_close_to_tell": 2}, "mean_difference": -2.12, "mean_absolute_difference_as_percent_of_the_mean_size": 0.9, "mean_absolute_difference_in_changes_between_members_as_percent_of_their_mean_size": 5.3}, "CCSD(T) against ωB97M-V": {"on_each_member's_sign": {"agree": 2, "disagree": 0}, "on_each_pair's_order": {"agree": 0, "disagree": 0, "too_close_to_tell": 1}, "mean_difference": 1.7, "mean_absolute_difference_as_percent_of_the_mean_size": 0.7, "mean_absolute_difference_in_changes_between_members_as_percent_of_their_mean_size": null}}}]}